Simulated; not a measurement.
{"formula": "Bi5In2O12", "space_group": "C2/m", "property": "electric field gradients and quadrupole couplings", "method": {"name": "r²SCAN", "program": "dft", "known_error": "In our tests on 74 crystals, none a known magnet or with a U, 83 quadrupole couplings lay typically 10% from the measured ones, but small ones can be far off, and in four salts with nearly degenerate d orbitals Fe's Mössbauer splittings were mostly 1.6 to 3 times too large."}, "notes": ["The gradients are for atoms at rest. Vzz is the tensor's principal value of largest size. A coupling is the size of eQVzz/h, for the isotope's tabulated quadrupole moment Q (Stone, IAEA, INDC(NDS)-0833, 2021, and for Bi arXiv:2503.19488). A site's number counts its element's sites in the structure's order. The gradients are calculated with harder PAW data than usual, which can change the gradients at elements other than Bi by about a tenth.", "Spin–orbit coupling is left out, which can move the gradients at and beside Bi and In. In our tests it moved some heavy elements' by next to nothing, and Bi's in Bi₂Se₃ by over half.", "The gradients are those of the magnetic state, whose order, uneven filling of the orbitals or slight distortion can give a site a gradient or an asymmetry that the structure's symmetry forbids. Where it makes a site's atoms differ, the largest is given. An NQR line leaves out the hyperfine field of that order, which would split it.", "The remaining notes are on the crystal's structure and ground state.", "Without a U, r²SCAN can turn an insulating oxide or halide with moments into a metal.", "r²SCAN can give a metal moments that are too large, or that the real one lacks, and can choose the wrong order."], "caution": "Some of these results are doubtful; see the notes after them.", "structure": {"cell": {"a": 12.326, "b": 6.49, "c": 7.149, "beta": 105.92}, "sites": [["Bi", "2a", 0, 0, 0], ["Bi", "4i", 0.3063, 0, 0.6473], ["Bi", "4i", 0.309, 0, 0.1374], ["In", "4h", 0, 0.2412, 0.5], ["O", "4i", 0.0208, 0, 0.3101], ["O", "4i", 0.4944, 0, 0.6993], ["O", "8j", 0.1376, 0.2136, 0.0408], ["O", "8j", 0.1776, 0.2946, 0.6026]], "relaxed_in": "r²SCAN", "starting_structure": "a calculated one from the Alexandria database"}, "values": {"sites": {"Bi1": {"Vzz_1e21_V_per_m2": -16.8, "asymmetry": 0.1, "Vzz_axis": "at 40° to its shortest bond (to O)", "isotope": "209Bi", "quadrupole_coupling_size_MHz": 171, "highest_NQR_line_MHz": 28.5}, "Bi2": {"Vzz_1e21_V_per_m2": -33.3, "asymmetry": 0.14, "Vzz_axis": "at 47° to its shortest bond (to O)", "isotope": "209Bi", "quadrupole_coupling_size_MHz": 340, "highest_NQR_line_MHz": 56.5}, "Bi3": {"Vzz_1e21_V_per_m2": -18.2, "asymmetry": 0.67, "Vzz_axis": "at 37° to its shortest bond (to O)", "isotope": "209Bi", "quadrupole_coupling_size_MHz": 186, "highest_NQR_line_MHz": 29.8}, "In": {"Vzz_1e21_V_per_m2": 4.28, "asymmetry": 0.01, "isotope": "115In", "quadrupole_coupling_size_MHz": 79.9, "highest_NQR_line_MHz": 13.3}, "O1": {"Vzz_1e21_V_per_m2": 9.46, "asymmetry": 0.84, "isotope": "17O", "quadrupole_coupling_size_MHz": 5.86, "highest_NQR_line_MHz": 1.59}, "O2": {"Vzz_1e21_V_per_m2": 5.08, "asymmetry": 0.65, "isotope": "17O", "quadrupole_coupling_size_MHz": 3.14, "highest_NQR_line_MHz": 0.88}, "O3": {"Vzz_1e21_V_per_m2": 9.85, "asymmetry": 0.71, "isotope": "17O", "quadrupole_coupling_size_MHz": 6.1, "highest_NQR_line_MHz": 1.69}, "O4": {"Vzz_1e21_V_per_m2": 2.63, "asymmetry": 0.97, "isotope": "17O", "quadrupole_coupling_size_MHz": 1.63, "highest_NQR_line_MHz": 0.432}}}, "ground_state": {"method": "r²SCAN", "program": "dft", "energy_above_hull_meV_per_atom": 85, "magnetic_order": "ferromagnetic", "kind_of_order_is_decided_in_this_method": false}, "notes_on_the_results": {"notes": ["By Löwdin's projections, Bi1's p orbital along the axis of Vzz holds 0.57 electrons, and the two across it 0.54 each on average; Bi2's p orbital along the axis of Vzz holds 0.59 electrons, and the two across it 0.51 each on average; Bi3's p orbital along the axis of Vzz holds 0.57 electrons, and the two across it 0.53 each on average. These counts move charge from anions to cations, so they compare only between sites with like neighbours, and to about 0.03 electron. In our tests an imbalance of under 0.2 electron followed the gradient poorly.", "At In, O1, O2, O3 and O4, a coarser mesh of k-points may change the gradient by up to a quarter, or by 0.04 × 10²¹ V/m² where it is small.", "Where the asymmetry is near 1, Vzz's sign and axis say little.", "The remaining notes are on the crystal's structure and ground state.", "The magnetic order is undecided, since the lowest states are too close to rank with confidence.", "By the formula's charges, its Bi has a partly filled s shell, so in the real crystal those ions may split into two valences, and have no moments. In our tests the lowest forms of BaBiO₃, SrBiO₃ and BiO₂ had two Bi sites and no moments."]}, "run_times": {"this_property": ["r²SCAN single point with electric field gradients, 2 runs (19 atoms, spin-polarised, 800 eV cutoff): 2.5 min (360 k-points) and 3.8 min (768 k-points) on 16 vCPUs (AMD EPYC).", "r²SCAN single point (19 atoms, 360 k-points, spin-polarised): 86 s on 16 vCPUs (AMD EPYC).", "Together these used 2.0 vCPU-hours."]}}